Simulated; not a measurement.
{"formula": "La3Ta2N5Se2", "space_group": "I4/mmm", "property": "infrared spectrum", "method": {"name": "r²SCAN, from the harmonic vibrations at Γ and the Born charges", "program": "dft", "known_error": "In our tests of r²SCAN on 200 measured infrared and Raman lines of 41 crystals, half of the frequencies were within 1.6% and nine in ten within 7%, soft ones worst, but no intensity was compared with a measurement."}, "notes": ["By symmetry, the optical modes are 4A1g + B1g + 5Eg, seen in Raman spectra alone; 5A2u + 6Eu, seen in infrared spectra alone; and B2u, seen in neither.", "Only a few kinds of bond are examined in naming a mode's motion, so it may also stretch others.", "The lines are at their harmonic, transverse frequencies, and a negative one is imaginary. Stability away from Γ wasn't calculated. Intensities are areas, averaged over directions and for a mole of the formula as it's written. A relative one has the largest as 100, and is null where symmetry forbids the line. Brackets give the direction of the field that is absorbed. Only the main shares of the kinetic energy are given.", "The values leave out spin–orbit coupling.", "The remaining notes are on the crystal's structure and ground state.", "With spin–orbit coupling a gap in r²SCAN is usually too narrow, so it needn't be nearer the real one than the gap without."], "caution": "Some of these results are doubtful; see the notes after them.", "structure": {"cell": {"a": 4.118, "c": 23.997}, "sites": [["La", "2a", 0, 0, 0], ["La", "4e", 0, 0, 0.1604], ["Ta", "4e", 0, 0, 0.4189], ["N", "2b", 0, 0, 0.5], ["N", "8g", 0, 0.5, 0.0886], ["Se", "4e", 0, 0, 0.2983]], "relaxed_in": "r²SCAN", "starting_structure": "a calculated one from the Alexandria database"}, "values": {"infrared_active_lines": 11, "strongest_line_cm-1": null, "as_calculated_for_the_unstable_structure": {"strongest_line_cm-1": null, "its_intensity_km_per_mol": null, "total_intensity_km_per_mol": 37552, "highest_polar_longitudinal_frequency_cm-1": 984, "lines": [{"frequency_cm-1": -179, "symmetry": "Eu (⊥ c)", "relative_intensity": 100, "raman_active": false, "kinetic_energy": "N 79%", "motion": "stretches Ta–N"}, {"frequency_cm-1": -116, "symmetry": "Eg", "relative_intensity": null, "raman_active": true, "kinetic_energy": "N 63%, Ta 37%", "motion": "stretches Ta–N"}, {"frequency_cm-1": 62, "symmetry": "Eg", "relative_intensity": null, "raman_active": true, "kinetic_energy": "La 49%, Ta 24%, Se 19%"}, {"frequency_cm-1": 75, "symmetry": "Eu (⊥ c)", "relative_intensity": 3, "raman_active": false, "kinetic_energy": "La 84%"}, {"frequency_cm-1": 87, "symmetry": "A2u (∥ c)", "relative_intensity": 4, "raman_active": false, "kinetic_energy": "La 62%, Se 27%"}, {"frequency_cm-1": 108, "symmetry": "Eu (⊥ c)", "relative_intensity": 1, "raman_active": false, "kinetic_energy": "Ta 39%, Se 34%, La 15%"}, {"frequency_cm-1": 110, "symmetry": "A1g", "relative_intensity": null, "raman_active": true, "kinetic_energy": "La 74%, Se 18%"}, {"frequency_cm-1": 120, "symmetry": "A2u (∥ c)", "relative_intensity": 0, "raman_active": false, "kinetic_energy": "Ta 51%, Se 33%, La 16%"}, {"frequency_cm-1": 124, "symmetry": "Eg", "relative_intensity": null, "raman_active": true, "kinetic_energy": "Ta 37%, N 27%, Se 26%"}, {"frequency_cm-1": 153, "symmetry": "Eu (⊥ c)", "relative_intensity": 5, "raman_active": false, "kinetic_energy": "La 51%, Se 45%"}, {"frequency_cm-1": 157, "symmetry": "A2u (∥ c)", "relative_intensity": 2, "raman_active": false, "kinetic_energy": "La 80%, Se 19%"}, {"frequency_cm-1": 160, "symmetry": "Eg", "relative_intensity": null, "raman_active": true, "kinetic_energy": "Se 55%, La 40%"}, {"frequency_cm-1": 180, "symmetry": "A1g", "relative_intensity": null, "raman_active": true, "kinetic_energy": "Se 68%, La 23%"}, {"frequency_cm-1": 189, "symmetry": "A1g", "relative_intensity": null, "raman_active": true, "kinetic_energy": "Ta 79%"}, {"frequency_cm-1": 208, "symmetry": "B2u", "relative_intensity": null, "raman_active": false, "kinetic_energy": "N 100%"}, {"frequency_cm-1": 231, "symmetry": "Eu (⊥ c)", "relative_intensity": 0, "raman_active": false, "kinetic_energy": "N 97%"}, {"frequency_cm-1": 258, "symmetry": "B1g", "relative_intensity": null, "raman_active": true, "kinetic_energy": "N 100%"}, {"frequency_cm-1": 375, "symmetry": "A2u (∥ c)", "relative_intensity": 12, "raman_active": false, "kinetic_energy": "N 88%"}, {"frequency_cm-1": 479, "symmetry": "A1g", "relative_intensity": null, "raman_active": true, "kinetic_energy": "N 90%"}, {"frequency_cm-1": 554, "symmetry": "Eg", "relative_intensity": null, "raman_active": true, "kinetic_energy": "N 100%", "motion": "stretches Ta–N"}, {"frequency_cm-1": 571, "symmetry": "Eu (⊥ c)", "relative_intensity": 28, "raman_active": false, "kinetic_energy": "N 100%", "motion": "stretches Ta–N"}, {"frequency_cm-1": 929, "symmetry": "A2u (∥ c)", "relative_intensity": 15, "raman_active": false, "kinetic_energy": "N 98%", "motion": "stretches Ta–N"}]}}, "ground_state": {"method": "r²SCAN", "program": "dft", "energy_above_hull_meV_per_atom": 0, "magnetic_order": "none"}, "notes_on_the_results": {"notes": ["The mode at 179i cm⁻¹ would give the strongest line if its frequency were real. No line or strength counts as a value, since the structure is unstable.", "The Born charges, as means over directions and each element's atoms, are 4.19 for La, 9.31 for Ta, −5.14 for N and −2.75 for Se. A line's dipole needn't follow from the mean Born charges, since their principal values run from 6.77 to 10.58 for Ta and from −8.51 to −3.02 for N.", "An imaginary frequency means that in r²SCAN the crystal would distort along that vibration. Moving the atoms along the vibration at 179i cm⁻¹ would lower the space group to Imm2 or Fmm2, or further, depending on how its components are combined.", "The remaining notes are on the crystal's structure and ground state.", "In r²SCAN, a gap as narrow as this crystal's is often half the real one, or less."]}, "run_times": {"this_property": ["r²SCAN DFPT Γ-point phonons, permittivity and Born charges with their ground state (12 atoms, 243 k-points, further k-points of its own for the field's response): 2.2 min on 16 vCPUs (Intel Xeon)."]}}